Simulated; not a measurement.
{"formula": "PaBr2Cl2", "space_group": "Cmmm", "property": "refractive index and optical absorption", "method": {"name": "r²SCAN+rVV10 by independent particles, moved to HSE06's gap, without excitons, local fields, phonons or spin–orbit coupling", "program": "dft", "known_error": "We have no test on magnets, and in our tests on 54 other crystals with direct gaps over 1.2 eV, it missed the refractive index measured below the gap by 3% on average."}, "notes": ["Spin–orbit coupling, which is left out, splits a partly filled f shell, and may change the gap and this spectrum markedly.", "The onsets share the error of HSE06's gap. We have no test on such magnets, and in our tests on four magnetic dioxides of actinides HSE06 missed the measured gap by 0.3 eV on average.", "The remaining notes are on the crystal's structure and ground state.", "Few compounds of Pa have been made, so a missing competing phase is likelier than usual.", "A partly filled 5f shell has several states in r²SCAN, and a calculation can end in one that is up to 0.1 eV per atom above the lowest, with another gap and another ranking of the magnetic orders.", "r²SCAN puts the filled 5f levels of protactinium too high and the empty ones too low, so the real gap may be much wider than r²SCAN's, as it was by 1.5 to 2 eV in our tests of three dioxides.", "r²SCAN+rVV10 can choose the wrong magnetic order, or give one to a crystal that really has none."], "caution": "Some of these results are doubtful; see the notes after them.", "structure": {"cell": {"a": 8.451, "b": 8.993, "c": 4.289}, "sites": [["Pa", "2a", 0, 0, 0], ["Br", "4h", 0.2279, 0, 0.5], ["Cl", "4i", 0, 0.2826, 0]], "relaxed_in": "r²SCAN+rVV10", "starting_structure": "a calculated one from the Alexandria database"}, "values": {"refractive_index_at_long_wavelengths": 1.87, "electronic_permittivity": 3.51, "refractive_index_at_589_nm": 1.94, "refractive_index_at_589_nm_by_polarisation": {"along a": 1.81, "along b": 1.9, "along c": 2.09}, "birefringence_at_long_wavelengths": 0.197, "birefringence_at_589_nm": 0.28, "abbe_number": 14, "onset_of_direct_absorption_at_1_per_μm_eV": 2.95, "onset_above_band_gap_eV": 0.18, "onset_of_direct_absorption_at_10_per_μm_eV": 3.35, "direct_absorption_at_589_nm_per_μm": 0, "efficiency_of_an_ideal_solar_cell_0.5_μm_thick_by_direct_absorption_percent": 4.8}, "ground_state": {"method": "r²SCAN+rVV10", "program": "dft", "energy_above_hull_meV_per_atom": 99, "magnetic_order": "antiferromagnetic"}, "notes_on_the_results": {"notes": ["Every transition is moved up by 1.93 eV, which makes the least direct gap 2.77 eV, as in HSE06. That is also its band gap.", "The transition across r²SCAN+rVV10's least direct gap is forbidden or nearly so: its Kane energy 2|p|²/m is under 0.01 eV. No transition at that point up to 3.0 eV higher has a mean Kane energy of 1 eV.", "Some polarisation reaches 1 per μm at 2.82 eV, and at 2.97 eV all of them do, a spread of 0.15 eV. By axis, it is first reached at 2.97 eV along a, 2.97 eV along b and 2.82 eV along c. In between, the strongest absorption falls back to 0.81 per μm, at 2.93 eV.", "Up to 10 eV, the mean ε₂, smoothed by 0.1 eV, has peaks of 2.4 at 3.4 eV and 5.3 at 8.3 eV.", "Sunlight (AM1.5G) offers 3.4 mA/cm² above the band gap of 2.77 eV, of which a film 500 nm thick on a mirror, with no reflection at its front, absorbs 2.1. With only the radiative loss of a perfect absorber with that gap, a film's efficiency would be 4.8%. That is as uncertain as the absorption near the edge.", "The shift exceeds the gap that it corrects, so the strength of the absorption near the edge is uncertain. Where that absorption is strong, the index is uncertain too, even at long wavelengths. In a magnet one shift for all transitions is crude, and those within an ion's own shell, which colour many such crystals, are missing. Local fields would lower the index and the absorption most for light polarised perpendicular to its chains. With Pa, spin–orbit coupling could lower the edge by anything from almost nothing to about 1.2 eV, and no value from this spectrum is corrected for that. If p, d or f levels of Pa form a band edge, spin–orbit coupling mixes them, which can brighten a weak or forbidden transition, though not one that parity forbids, and can shrink the spread between polarisations. r²SCAN+rVV10 misplaces the f levels of Pa, so the transitions from or to them are unreliable.", "The remaining notes are on the crystal's structure and ground state.", "The ground state's moments on protactinium are the spins alone, without the orbital moments that spin–orbit coupling brings. The real moments on protactinium, and their order, may be quite different, or they may vanish."]}, "run_times": {"this_property": ["HSE06 single point with band energies, 2 runs (10 atoms, 32 k-points, bands at 2 k-points, spin-polarised): 2.1 to 2.4 min each on 16 vCPUs (Intel Xeon).", "PBEsol+U single point, 2 runs (10 atoms, 8 k-points, spin-polarised): 13 to 14 s each on 4 vCPUs (Intel Xeon).", "PBEsol+U search for the lowest filling of the orbitals (10 atoms, 8 k-points, spin-polarised, light settings): 98 s on 4 vCPUs (Intel Xeon).", "r²SCAN+rVV10 single point with independent-particle optics, 2 runs (10 atoms, 108 k-points, spin-polarised): 30 s (1 k-point for the optics, 41 empty bands) and 5.3 min (81 empty bands, k·p interpolation between the k-points) on 16 vCPUs (Intel Xeon).", "Together these used 2.9 vCPU-hours."]}}